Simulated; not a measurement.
{"formula": "SnS", "space_group": "Pnma", "property": "the cohesive energy, and the share of it that comes from correlation", "method": {"name": "AFQMC on cohesion, starting from the crystal as relaxed in r²SCAN+rVV10", "program": "Our DFT code; VASP 6.6.1", "as_run": ["Our DFT code calculated the energy by auxiliary-field quantum Monte Carlo (AFQMC) for the structure that r²SCAN+rVV10 relaxed, in a supercell of 16 atoms at one k-point, with a basis made from PBEsol's orbitals. VASP carried it to the infinite crystal by the random-phase approximation (RPA) on Hartree–Fock orbitals."], "by_quantity": ["cohesive energy: AFQMC"], "in_general": "Auxiliary-field quantum Monte Carlo (AFQMC), without a constraint, in a supercell of up to 168 electrons, carried to the infinite crystal by Hartree–Fock and the random-phase approximation (RPA). It leaves out vibrations and spin–orbit coupling. Our DFT code does the random walk, with harder atomic datasets than a ground state's, at their own cutoff. VASP gives Hartree–Fock and the RPA. Our own scripts choose the supercells, extrapolate in the basis and the k-mesh, and add the parts.", "caveats": ["The error is judged from tests against measurements, the walk's noise and the supercell's shape."]}, "notes": ["Our DFT code calculated the energy by auxiliary-field quantum Monte Carlo (AFQMC) for the structure that r²SCAN+rVV10 relaxed, in a supercell of 16 atoms at one k-point, with a basis made from PBEsol's orbitals. VASP carried it to the infinite crystal by the random-phase approximation (RPA) on Hartree–Fock orbitals.", "All of these leave out spin–orbit coupling, which lowers a free atom of Sn. That would make a measured cohesive energy lower by up to 0.15 eV per atom, which the error doesn't include.", "The error is judged from tests against measurements, the walk's noise and the supercell's shape. Much of it cancels between two forms of one formula, whose corrections have differed by about 0.02 eV per atom in our runs. The walk had 260 orbitals, and was carried to a complete basis by walking with more for each electron in a cell of 8 atoms. The last part of that way is by a rule that we fitted on smaller crystals and free atoms. It adds 0.38 eV per atom to the crystal's energy, which the free atoms' calculated part largely cancels."], "caution": "Some of these results are doubtful; see the notes after them.", "values": {"cohesive_energy_by_AFQMC_in_eV_per_atom": 3.77, "correction_by_AFQMC_to_the_cohesive_energy_in_eV_per_atom": -0.02, "share_of_the_cohesive_energy_that_comes_from_correlation_in_%": 54}, "structure": {"cell": {"a": 11.177, "b": 3.956, "c": 4.444}, "sites": [["Sn", "4c", 0.1186, 0.25, 0.1289], ["S", "4c", 0.3501, 0.25, 0.0154]], "relaxed_in": "r²SCAN+rVV10", "starting_structure": "a measured one from the Crystallography Open Database"}, "notes_on_the_results": {"notes": ["Cohesive energy by AFQMC: 3.77 ± 0.08 eV per atom, from free atoms that are calculated in the same way, without zero-point motion.", "r²SCAN+rVV10 itself gives 3.79 eV per atom, so the correction by AFQMC is −0.02 ± 0.08.", "That correction is no more than its error, so it doesn't settle whether the two methods disagree.", "On the same structure, Hartree–Fock gives 1.74 eV per atom, and with the RPA's correlation on its orbitals it gives 3.29. The walk adds 0.48 to that, since the RPA overstates the free atoms' correlation more than the crystal's. So correlation gives 54 ± 1% of the cohesive energy."], "on_the_method": {"uncertainty_of_the_calculation": {"cohesive energy": "0.08 eV per atom"}}}, "run_times": {"this_calculation": ["Our DFT code, PBEsol ground state (8 atoms, 24 k-points): 4 s on 4 vCPUs (Intel Xeon).", "Our DFT code, free-projection AFQMC energy with its PBEsol orbitals, 2 runs (1 k-point): 13 min (8 atoms, 40 correlated electrons, 240 orbitals, statistical error of 1.0 meV per atom) and 31 min (16 atoms, 80 correlated electrons, 260 orbitals, statistical error of 0.7 meV per atom) on 32 vCPUs (AMD EPYC).", "Our DFT code, free-projection AFQMC energy with its PBEsol orbitals (8 atoms, 1 k-point, 40 correlated electrons, 130 orbitals, statistical error of 1.0 meV per atom): 4.4 min on 16 vCPUs (Intel Xeon)."]}}